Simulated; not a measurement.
{"formula": "Au3SnP7", "space_group": "P2_1/m", "property": "point defect", "of": {"defect": "C on P's site", "site": ["P", "4f", 0.1653, 0.0788, 0.8337]}, "method": {"name": "HSE06 supercell at one k-point, with the atoms held where r²SCAN left them after a search in PBEsol, and corrected for its size", "program": "VASP 6.6.1, with our DFT code for the band gap and the permittivities, and pydefect 0.10.1 for the correction"}, "notes": ["Only the nearest neighbours are listed, so longer bonds may be left out.", "A shallow level's depth isn't the hybrid's own, since the model takes its mass and permittivity from the study in r²SCAN."], "caution": "The crystal's structure or ground state is in some doubt; see the notes after the results.", "structure": {"cell": {"a": 6.331, "b": 11.06, "c": 6.449, "beta": 108.72}, "sites": [["Au", "2e", 0.0715, 0.25, 0.3157], ["Au", "4f", 0.3146, 0.6, 0.6881], ["Sn", "2e", 0.69, 0.25, 0.9585], ["P", "2e", 0.2635, 0.25, 0.7146], ["P", "4f", 0.1653, 0.0788, 0.8337], ["P", "4f", 0.2004, 0.5882, 0.2908], ["P", "4f", 0.2812, 0.0917, 0.195]], "relaxed_in": "r²SCAN", "starting_structure": "a calculated one from the Materials Project"}, "values": {"host_band_gap_eV": 0.47, "stable_charges": [0, -1], "transition_levels": [{"charges": "0/-1", "above_valence_band_eV": 0.02, "below_conduction_band_eV": 0.46, "kind": "shallow acceptor"}]}, "ground_state": {"method": "r²SCAN", "program": "our DFT code", "energy_above_hull_meV_per_atom": 0, "magnetic_order": "none"}, "notes_on_the_results": {"notes": ["Charges from +1 to −1 were calculated, in a supercell of 66 atoms whose images lie 10.4 Å apart. There, at one mean-value k-point, away from Γ, VASP relaxed twelve defect structures with PBEsol, and then, with r²SCAN, the best at each charge that the defect held. A relaxation stops, often at its first step in the second functional, once it is predicted to gain under 4 meV more in the first or 8 meV in the second, and that gain is counted. One that runs out of steps may have up to 50 meV left. The size correction (after Kumagai and Oba) uses a static permittivity of 16.7 to 19.2 by axis, from our DFT code's perturbation theory with r²SCAN. That functional gives this crystal a direct gap of only 0.41 eV, so the permittivity is a rough one, from a coarse k-mesh that avoids the points of high symmetry. Of three sites it is on the one that is lowest at a charge of −1, by 0.43 and 0.73 eV in PBEsol. Its other charges were started only there, and on another site its levels may differ. Of the four sites that P has, only three were calculated.", "VASP then ran HSE06 on two of the defect's structures and on the perfect cell, with the atoms held. Those are the states that were stable in r²SCAN or might become so, and the hybrid hasn't tested any other charge. The valence-band top is the perfect cell's highest level, moved by r²SCAN's step from its k-point to the true top, and the gap of 0.5 eV is HSE06's by our DFT code. These values leave out spin–orbit coupling, which widens the ground state's gap by 0.02 eV.", "As the Fermi level rises through the gap, the defect's charge goes from 0 to −1. (0/−1) is shallow: no deeper state of its hole was found, and a hydrogen-like model with a calculated band mass of 0.38 free-electron masses binds it by roughly 0.017 eV. No positive state was found to be stable in the gap.", "Counting from the valence-band top, the study from r²SCAN's energies, in the same gap, has (0/−1) shallow, about 0.017 eV from the valence-band top by a hydrogen-like model.", "At a charge of −1, it has 3 P at 1.84 to 1.86 Å and 1 Au at 2.39 Å, where P had 3 P at 2.20 Å and 1 Au at 2.50 Å.", "The remaining notes are on the crystal's structure and ground state.", "In r²SCAN, a gap as narrow as this crystal's is often half the real one, or less."], "on_the_method": {"known_error": "Only two deep acceptors' levels were checked, which were 0.06 and 0.13 eV deeper than measured."}}, "run_times": {"this_property": ["Our DFT code, r²SCAN single point (22 atoms, 24 k-points): 18 s on 4 vCPUs (AMD EPYC).", "Our DFT code, HSE06 single point with band energies, 3 runs (22 atoms, 40 k-points): from 3.0 min (bands at 4 k-points) to 4.3 min (bands at 10 k-points) on 32 vCPUs (AMD EPYC), summing to 12 min.", "Our DFT code, r²SCAN single point with band energies (22 atoms, 48 k-points, bands at 4 k-points): 10 s on 16 vCPUs (AMD EPYC).", "Our DFT code, r²SCAN DFPT permittivity and Born charges with their ground state (22 atoms, 18 k-points): 3.5 min on 16 vCPUs (AMD EPYC).", "Our DFT code, r²SCAN DFPT Γ-point phonons with their ground state (22 atoms, 18 k-points): 26 min on 16 vCPUs (AMD EPYC).", "pydefect, finite-size charge corrections, 12 runs: 2 s each on 4 vCPUs, summing to 24 s.", "Its runs, timed or not, include those on the perfect crystal, and the semilocal search for the defect's structures."]}}